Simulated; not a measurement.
{"material": "anatase TiO₂, as a (101) film at +1% biaxial strain", "wanted": "its permittivity, soft modes and gap, as a capacitor's dielectric", "series": ["anatase TiO₂, as a (hkl) film at +1% biaxial strain: the film's plane changes", "anatase TiO₂, as a (101) film under biaxial strain: the strain changes"], "method": "Plane-wave PAW DFT in VASP 6.6.1 (a patched build, r10), at 0 K and without spin, in a neutral periodic cell, Ti₈O₁₆. It has a cutoff of 600 eV, mostly the GW potentials, a correction for Pulay stress, and 8 k-points, moved a quarter of a step off Γ. The learned potential PET-MAD searched for distortions from 33 shaken starts, and PBEsol relaxed its lowest minimum. Each functional relaxed the atoms and the lattice itself, and went on downhill wherever a vibration at Γ was unstable, alone or with a strain, whose stiffness was taken from the learned potential. So only distortions with this cell's period were tried. The film is a bulk cell with no surfaces, which can stretch and shear out of its plane. Its strain is counted from the stress-free cell's lattice in the same functional, made tetragonal at its own volume, and is positive in tension. Force constants are by central differences: along all 69 directions in PBEsol, and along the soft and polar ones (15 in r²SCAN+rVV10 and 15 in the LDA) in the others, with PBEsol's between the rest. Optical permittivities and Born charges are by perturbation theory, which VASP doesn't have for meta-GGAs. So each permittivity that is labelled r²SCAN+rVV10 has that functional's structure and forces, but PBEsol's optical part and Born charges on that structure. For fields of 1 MV/cm, the atoms are relaxed at fixed strain under the field's forces on their zero-field Born charges, with the symmetry that the field leaves. Gaps are on a finer mesh through Γ. A hybrid's is for the r²SCAN+rVV10 structure, as PBEsol's gap there plus the hybrid's change from it on a coarse mesh. The dielectric-dependent hybrid is PBE0 with its share of exact exchange set to 1 over PBEsol's mean optical permittivity there.", "definitions": "Permittivities are relative and at fixed strain, for one domain with classical ions at 0 K, and have no part from moving walls, hopping defects or carriers. a, b and c are the conventional axes of the ideal anatase structure, as this cell deforms them. Where it shears them, values along a, b and c are along the three perpendicular directions that lie nearest to them. A mean is a third of the trace. A numerical range is for every force constant being 0.1 eV/Å² stiffer or softer, and a permittivity is given as over a value where a direction that carries a dipole is too flat to resolve. The permittivity between two fields is the change in electric displacement over the change in field, each applied to the relaxed cell. An axis's soft mode is the lowest transverse vibration that gives at least a tenth of the ions' permittivity along it, or else the one that gives most. Where several give about a tenth, a slight change in the forces can change which that is. Even with no strain, a film's plane can split equal vibrations, and so their share. A negative frequency is an imaginary one. A polar distortion is one that allows a polarisation which the ions on their ideal sites wouldn't, and may be only a dopant's off-centring. Shifts are from the nearest ideal sites, less the anions' mean shift. Their polarisation has no part from the electrons, and includes that of the atoms that move around a dopant or vacancy, which isn't ferroelectricity. Space groups hold within 0.012 Å, and coordinations are Hoppe's effective ones. A cell's framework is the bonds of the cations on Ti's sites, up to 1.3 times each one's mean length. The cell counts as its phase while it keeps most of the ideal framework's bonds, gains few others, and keeps roughly its shape, so it may be tilted, distorted, or rebuilt around a dopant.", "known_errors": ["Against measurements, where the first method is judged by marks that were set beforehand. In these checks alone, a cell with any polar distortion counts as having a 1/ε of 0, since none of the measured crystals is ferroelectric.", "1/ε of rutile, anatase, SnO₂ and GeO₂ at room temperature, in r²SCAN+rVV10, PBEsol and the LDA: 7 values are off by a mean 27%, 31% and 21%, or with signs −23%, −31% and −19% (mark 20%). That misses.", "1/ε of rutile, titanates and BaZrO₃ under 50 K, in r²SCAN+rVV10, PBEsol and the LDA: 6 values are off by a mean 32%, 49% and 31%, or with signs −27%, −49% and −2.7% (mark 20%). That misses.", "1/ε between undoped oxides or their axes, in r²SCAN+rVV10, PBEsol and the LDA: 20 changes are off by 23%, 24% and 26% of their mean size (mark 50%); the sign is right in 20, 20 and 20 of 20 (mark 80%). That passes. Scored again afterwards, with each polar cell's own permittivity: 20 changes are off by 24%, 26% and 26% of their mean size; the sign is right in 20, 19 and 20 of 20.", "Anatase's soft mode under strain, with no measurement on strained rutile, in r²SCAN+rVV10, PBEsol and the LDA: 3 changes are off by 113%, 121% and 62% of their mean size (mark 50%); the sign is right in 3, 3 and 3 of 3 (mark 100%). That misses.", "SrTiO₃'s permittivity between ±1 MV/cm at room temperature, from a fit that is probably extrapolated, and which of two directions in rutile a field lowers more, in r²SCAN+rVV10, PBEsol and the LDA: 1 value is off by 39%, 54% and 17%, or with signs 39%, 54% and 17% (mark 30%); the sign is right in 1, 1 and 1 of 1 (mark 100%). That misses.", "Undoped oxides' soft modes at room temperature, in r²SCAN+rVV10, PBEsol and the LDA: 11 values are off by a mean 17%, 27% and 15%, or with signs −14%, −27% and −9% (mark 15%). That misses.", "Lattice constants from rutile to RuO₂, IrO₂ and SnO₂, in r²SCAN+rVV10, PBEsol and the LDA: 6 changes are off by 10%, 17% and 16% of their mean size (mark 20%); the sign is right in 6, 6 and 6 of 6 (mark 100%). That passes.", "Undoped oxides' lattice constants at room temperature, in r²SCAN+rVV10, PBEsol and the LDA: 12 values are off by a mean 0.2%, 0.3% and 1.2%, or with signs −0.2%, −0.3% and −1.2% (mark 0.5%). That passes.", "Undoped oxides' optical permittivity, which for the first method is PBEsol's on its structure, in r²SCAN+rVV10, PBEsol and the LDA: 7 values are off by a mean 15%, 16% and 15%, or with signs 15%, 16% and 15% (mark 10%). That misses.", "Undoped oxides' gaps, mostly optical ones, in HSE06, the dielectric-dependent hybrid, r²SCAN+rVV10, PBEsol and the LDA: 18 values are off by a mean 8%, 6%, 29%, 42% and 40%, or with signs −2.6%, 3.0%, −29%, −42% and −40% (mark 10%); 11 changes are off by 38%, 20%, 38%, 48% and 43% of their mean size (mark 50%); the sign is right in 10, 11, 10, 9 and 10 of 11 (mark 80%). That passes.", "A ferroelectric cell's permittivity is that of one frozen domain. So a dopant or strain that makes it more polar can lower it here, and yet raise it at room temperature, by bringing the Curie point nearer. No such permittivity has a check against measurements.", "A finer k-mesh moved a soft mode's force constant by up to 0.1 eV/Å² in rutile, anatase and SrTiO₃, which is about 3% of a permittivity of 100, and 30% of one of 1,000. Equivalent axes can differ by as much. Four cases were repeated whole on finer meshes, which moved their gaps by under 1%.", "In the first 63 repeats in Quantum ESPRESSO, with other potentials, PBEsol's 1/ε differed by a median 3%. Soft crystals differed more: KTaO₃'s permittivity was about 330 here and 2,500 there, and BaO's 109 and 75.", "The learned potential slightly favours polar forms. Of the first 135 cells that were searched again from another seed, two ended lower, by 1 and 4 meV per formula unit. "], "static_permittivity_normal_to_the_film": {"r²SCAN+rVV10": 49.5, "PBEsol": 53.4, "LDA": 45.4}, "static_permittivity_along_a_b_c": {"r²SCAN+rVV10": [54.5, 71.4, 28.4], "PBEsol": [58.7, 80.1, 30.2], "LDA": [49.7, 64.8, 28.0]}, "mean_static_permittivity": {"r²SCAN+rVV10": 51.4, "PBEsol": 56.3, "LDA": 47.5}, "optical_permittivity_along_a_b_c": {"PBEsol on the r²SCAN+rVV10 structure": [6.97, 6.77, 6.3], "PBEsol": [6.96, 6.76, 6.29], "LDA": [6.99, 6.8, 6.3]}, "normal to the film": {"static_permittivity's_numerical_range": {"r²SCAN+rVV10": [49.0, 50.1], "PBEsol": [52.8, 54.1], "LDA": [45.0, 45.9]}, "permittivity_between_fields_of_±1_MV_per_cm": {"r²SCAN+rVV10": 49.5, "PBEsol": 53.2, "LDA": 45.4}, "polarisation_gained_in_each_field_uC_per_cm2": {"r²SCAN+rVV10": [4.29, 4.29], "PBEsol": [4.62, 4.62], "LDA": [3.93, 3.93]}, "energy_stored_in_each_field_J_per_cm3": {"r²SCAN+rVV10": [2.14, 2.14], "PBEsol": [2.31, 2.31], "LDA": [1.96, 1.96]}}, "soft_mode_along_a_b_c_per_cm": {"r²SCAN+rVV10": [253, 214, 334], "PBEsol": [240, 200, 320], "LDA": [255, 218, 340]}, "its_share_of_the_ions'_permittivity": {"r²SCAN+rVV10": [0.8, 0.88, 0.99], "PBEsol": [0.8, 0.89, 0.99], "LDA": [0.73, 0.83, 0.99]}, "the_cell's_lowest_and_highest_optical_vibration_per_cm": {"PBEsol": [63, 798]}, "gap_eV": {"r²SCAN+rVV10": 2.55, "PBEsol": 2.15, "LDA": 2.12, "HSE06": 3.7, "dielectric-dependent hybrid": 3.5}, "dielectric-dependent_hybrid's_share_of_exact_exchange": 0.15, "space_group": {"r²SCAN+rVV10": "C2/m", "PBEsol": "C2/m", "LDA": "C2/m"}, "a_b_c_A": {"r²SCAN+rVV10": [3.751, 3.813, 9.596], "PBEsol": [3.745, 3.807, 9.622], "LDA": [3.719, 3.78, 9.527]}, "angles_deg": {"r²SCAN+rVV10": [90.0, 90.8, 90.0], "PBEsol": [90.0, 90.8, 90.0], "LDA": [90.0, 90.8, 90.0]}, "volume_per_formula_unit_A3": {"r²SCAN+rVV10": 34.31, "PBEsol": 34.3, "LDA": 33.48}, "mean_polar_shift_of_Ti_along_a_b_c_A": {"r²SCAN+rVV10": [0.0, 0.0, 0.0], "PBEsol": [0.0, 0.0, 0.0], "LDA": [0.0, 0.0, 0.0]}, "as_a_film": {"normal_along_a_b_c": [0.93, 0.0, 0.37], "mean_stress_in_the_plane_GPa": {"r²SCAN+rVV10": 2.9, "PBEsol": 2.7, "LDA": 3.0}, "energy_over_the_stress-free_cell_meV_per_formula_unit": {"r²SCAN+rVV10": 6.5, "PBEsol": 5.9, "LDA": 6.5}}, "what_explains_them_in_r²SCAN+rVV10": {"by_element": {"Ti": {"mean_bond_A": 1.95, "shortest_bond_A": 1.922, "coordination": 6.0, "largest_shift_A": 0.02, "mean_PBEsol_born_charge_along_a_b_c_e": [6.65, 6.43, 5.73]}, "O": {"largest_shift_A": 0.02, "mean_PBEsol_born_charge_along_a_b_c_e": [-3.32, -3.21, -2.87]}}, "framework's_bonds": {"ideal": 48, "lost": 0, "new": 0}, "valence_edge": {"over_the_mean_potential_at_the_oxygen_cores_eV": 122.26, "elements'_shares": {"O": 0.97}}, "conduction_edge": {"over_the_mean_potential_at_the_oxygen_cores_eV": 124.82, "elements'_shares": {"Ti": 0.98}}}, "changes": {"from": "anatase TiO₂, as a (101) film at 0% biaxial strain", "1000 over the static permittivity normal to the film": {"r²SCAN+rVV10": 1.6, "PBEsol": 1.7, "LDA": 1.9, "methods_agree_on_the_sign": "yes"}, "1000 over the mean static permittivity": {"r²SCAN+rVV10": -1.6, "PBEsol": -1.5, "LDA": -1.3, "methods_agree_on_the_sign": "yes"}, "the permittivity between fields of ±1 MV/cm normal to the film": {"r²SCAN+rVV10": -3.9, "PBEsol": -5.1, "LDA": -4.2, "methods_agree_on_the_sign": "yes"}, "the gap, in eV": {"r²SCAN+rVV10": 0.0, "PBEsol": 0.01, "LDA": 0.01, "HSE06": 0.01, "dielectric-dependent hybrid": 0.0, "methods_agree_on_the_sign": "too close to tell"}}, "wholly_in_r²SCAN+rVV10": {"method": "The same structure and force constants, with r²SCAN+rVV10's own optical permittivity and Born charges, from finite fields on a k-mesh of their own. In tests in PBEsol, such meshes made the optical permittivity 2 to 3% too low.", "static_permittivity_along_a_b_c": [51.7, 67.9, 27.0], "optical_permittivity_along_a_b_c": [6.22, 6.04, 5.74]}, "r²SCAN+rVV10_structure": {"cell_A": [[3.751, 3.813, -0.028], [3.751, -3.813, -0.028], [0.061, 0.0, -9.596]], "fractional_positions": {"Ti": "0.0020 0.5020 0.4983; 0.5020 0.0020 0.4983; 0.2480 0.2480 0.2517; 0.0020 0.0020 0.9983; 0.2480 0.7480 0.7517; 0.7480 0.2480 0.7517; 0.7480 0.7480 0.2517; 0.5020 0.5020 0.9983", "O": "0.9979 0.4979 0.2930; 0.9989 0.4989 0.7073; 0.9979 0.9979 0.7930; 0.4979 0.9979 0.2930; 0.2511 0.2511 0.0427; 0.2521 0.2521 0.4570; 0.4989 0.9989 0.7073; 0.9989 0.9989 0.2073; 0.2511 0.7511 0.5427; 0.2521 0.7521 0.9570; 0.4979 0.4979 0.7930; 0.7511 0.2511 0.5427; 0.7511 0.7511 0.0427; 0.7521 0.7521 0.4570; 0.7521 0.2521 0.9570; 0.4989 0.4989 0.2073"}}, "run_times": ["a search with the learned potential PET-MAD, 2 runs (24 atoms): 57 to 60 s each on 16 vCPUs (AMD EPYC).", "PBEsol relaxation in VASP, 4 runs (24 atoms): 96 to 194 s each on 16 vCPUs (AMD EPYC, Intel Xeon).", "PBEsol forces on displaced atoms in VASP, 2 runs (24 atoms): 558 to 827 s each on 16 vCPUs (AMD EPYC).", "r²SCAN+rVV10 relaxation in VASP, 2 runs (24 atoms): 640 to 889 s each on 16 vCPUs (AMD EPYC, Intel Xeon).", "PBEsol permittivity and Born charges by perturbation theory in VASP, 3 runs (24 atoms): 632 to 895 s each on 16 vCPUs (AMD EPYC, Intel Xeon).", "r²SCAN+rVV10 forces on displaced atoms in VASP, 3 runs (24 atoms): 637 to 898 s each on 16 vCPUs (AMD EPYC).", "r²SCAN+rVV10 relaxation under constant forces in VASP (24 atoms): 632 s on 16 vCPUs (AMD EPYC).", "r²SCAN+rVV10 levels on a fine mesh in VASP (24 atoms): 527 s on 16 vCPUs (Intel Xeon).", "PBEsol relaxation under constant forces in VASP (24 atoms): 153 s on 16 vCPUs (Intel Xeon).", "PBEsol levels on a fine mesh in VASP, 3 runs (24 atoms): 258 to 378 s each on 16 vCPUs (AMD EPYC).", "LDA relaxation in VASP, 2 runs (24 atoms): 190 to 192 s each on 16 vCPUs (AMD EPYC, Intel Xeon).", "LDA forces on displaced atoms in VASP, 2 runs (24 atoms): 302 to 522 s each on 16 vCPUs (AMD EPYC).", "LDA permittivity and Born charges by perturbation theory in VASP (24 atoms): 446 s on 16 vCPUs (AMD EPYC).", "LDA relaxation under constant forces in VASP (24 atoms): 123 s on 16 vCPUs (AMD EPYC).", "LDA levels on a fine mesh in VASP (24 atoms): 166 s on 16 vCPUs (AMD EPYC).", "HSE06 single point in VASP, 2 runs (24 atoms): 485 to 528 s each on 32 vCPUs (AMD EPYC).", "dielectric-dependent hybrid single point in VASP (24 atoms): 539 s on 32 vCPUs (AMD EPYC).", "r²SCAN+rVV10 permittivity and Born charges in finite fields in VASP (24 atoms): 2,019 s on 32 vCPUs (AMD EPYC)."]}